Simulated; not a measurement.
{"formula": "BiSe2", "space_group": "C2/m", "property": "Seebeck coefficient against doping and temperature", "of": {"carriers": "holes"}, "method": {"name": "Boltzmann equation at a constant relaxation time, on r²SCAN's bands with spin–orbit coupling and without rVV10", "program": "The DFT code and BoltzTraP2 26.3.1", "known_error": "In our tests on 18 doped crystals with gaps under 1 eV in r²SCAN, it missed 76 measured coefficients by 24 μV/K in the median, and nine in ten by under 100."}, "notes": ["BoltzTraP2 interpolated the bands from 567 k-points that symmetry leaves distinct, and misses further points near the edges by about 1 meV.", "Each mass is that of one parabolic band with as many holes and the same conductivity or Seebeck coefficient. Those are of the holes alone, and count the undoped crystal's own among them.", "The values without an axis are for grains of all orientations side by side. In so low a symmetry the axes are the conductivity's principal ones, which are found anew at each doping and temperature.", "While one sign of carrier conducts, the coefficient depends on how the relaxation time changes with energy, and not on its length. The second set of values has scattering in proportion to the density of states, which in doped crystals missed measurements by more, nearly always falling short, and sometimes had the wrong sign.", "Doping only moves the Fermi level in the static crystal's bands, which is crude at 10²¹ per cm³. Phonon drag and polarons are left out, and whether the crystal can be so doped or so heated isn't calculated.", "The remaining notes are on the crystal's structure and ground state.", "Without spin–orbit coupling, the gap in r²SCAN+rVV10 of a compound of Pb, Bi or Po can be far wider than the real one, as it is in PbTe and Bi₂Te₃.", "With spin–orbit coupling a gap in r²SCAN+rVV10 is usually too narrow, so it needn't be nearer the real one than the gap without."], "caution": "Some of these results are doubtful; see the notes after them.", "values": {"net_doping_per_cm3": [1e+18, 1e+19, 1e+20, 1e+21], "seebeck_coefficient_microvolt_per_K": {"300 K": [490, 302, 175, 89], "600 K": [668, 483, 299, 143], "900 K": [22, 492, 364, 184]}, "seebeck_coefficient_with_scattering_by_density_of_states_microvolt_per_K": {"300 K": [382, 191, 37, 19], "600 K": [461, 327, 145, 41], "900 K": [-320, 156, 224, 83]}, "seebeck_coefficient_by_axis_microvolt_per_K": {"best conducting": {"300 K": [478, 289, 159, 84], "600 K": [655, 467, 285, 136], "900 K": [62, 489, 352, 176]}, "second": {"300 K": [516, 331, 209, 92], "600 K": [693, 509, 320, 149], "900 K": [-109, 525, 379, 195]}, "third": {"300 K": [539, 350, 210, 104], "600 K": [687, 517, 329, 160], "900 K": [68, 448, 384, 197]}}, "conductivity_over_relaxation_time_1e18_per_ohm_m_s": {"300 K": [0.052, 0.5, 4.2, 30], "600 K": [0.034, 0.33, 3.2, 25], "900 K": [0.12, 0.27, 2.5, 21]}, "conductivity_over_relaxation_time_by_axis_1e18_per_ohm_m_s": {"best conducting": {"300 K": [0.11, 1.1, 8.5, 53], "600 K": [0.065, 0.64, 5.9, 44], "900 K": [0.2, 0.49, 4.4, 37]}, "second": {"300 K": [0.028, 0.27, 2.7, 24], "600 K": [0.024, 0.23, 2.3, 20], "900 K": [0.086, 0.21, 1.9, 17]}, "third": {"300 K": [0.014, 0.14, 1.4, 13], "600 K": [0.013, 0.13, 1.3, 11], "900 K": [0.076, 0.13, 1.1, 10]}}, "undoped_seebeck_coefficient_microvolt_per_K": {"600 K": -216, "900 K": -129}, "undoped_seebeck_coefficient_with_scattering_by_density_of_states_microvolt_per_K": {"600 K": -522, "900 K": -345}, "undoped_seebeck_coefficient_by_axis_microvolt_per_K": {"best conducting": {"600 K": -112, "900 K": -94}, "second": {"600 K": -378, "900 K": -288}, "third": {"600 K": -275, "900 K": -19}}, "undoped_conductivity_over_relaxation_time_1e18_per_ohm_m_s": {"600 K": 0.0061, "900 K": 0.13}, "undoped_conductivity_over_relaxation_time_by_axis_1e18_per_ohm_m_s": {"best conducting": {"600 K": 0.0097, "900 K": 0.2}, "second": {"600 K": 0.0049, "900 K": 0.098}, "third": {"600 K": 0.0038, "900 K": 0.077}}, "undoped_carriers_of_each_sign_per_cm3": {"600 K": 5.9e+16, "900 K": 1.7e+18}, "fermi_level_below_the_valence_band_top_eV": {"300 K": [-0.07, -0.01, 0.07, 0.18], "600 K": [-0.24, -0.13, 0.0, 0.15], "900 K": [-0.39, -0.27, -0.09, 0.11]}, "conductivity_mass_in_electron_masses": {"300 K": [0.55, 0.56, 0.68, 0.94], "600 K": [0.84, 0.85, 0.89, 1.1], "900 K": [1.1, 1.1, 1.1, 1.3]}, "seebeck_mass_in_electron_masses": {"300 K": [0.97, 1.0, 1.7, 3.1], "600 K": [2.1, 2.1, 2.3, 2.9], "900 K": [2.6, 2.6, 2.6, 2.8]}, "highest_power_factor_over_relaxation_time_1e10_W_per_m_K2_s": {"300 K": 26, "600 K": 52, "900 K": 73}, "doping_at_that_power_factor_per_cm3": {"300 K": 6e+20, "600 K": 8e+20, "900 K": 1e+21}, "seebeck_coefficient_at_that_power_factor_microvolt_per_K": {"300 K": 112, "600 K": 156, "900 K": 184}, "gap_of_these_bands_eV": 0.69}, "structure": {"cell": {"a": 15.472, "b": 4.196, "c": 5.863, "beta": 107.83}, "sites": [["Bi", "4i", 0.1324, 0, 0.4329], ["Se", "4i", 0.292, 0, 0.7922], ["Se", "4i", 0.4396, 0, 0.3109]], "relaxed_in": "r²SCAN+rVV10", "starting_structure": "a calculated one from the Alexandria database"}, "ground_state": {"method": "r²SCAN+rVV10", "program": "dft", "energy_above_hull_meV_per_atom": 62, "magnetic_order": "none"}, "notes_on_the_results": {"notes": ["The undoped crystal's own electrons and holes change the coefficient by 10 μV/K or more up to 10¹⁸ per cm³ at 600 K and up to 10¹⁹ at 900 K, and the second set's often at heavier doping and lower temperature too. Those values hang on the gap, and on giving electrons and holes the same relaxation time. r²SCAN usually makes a gap too narrow. HSE06 gives these bands a gap of 0.99 eV.", "The bands have a gap of 0.69 eV, against a gap of 1.07 eV without spin–orbit coupling.", "Within 0.3 eV of their top, the valence bands have maxima at Γ (one valley), at a point near k = (0.98, 0.31, −0.5) (2 valleys, 0.09 eV lower), at a point near k = (0.84, 0.14, −0.37) (2 valleys, 0.13 eV lower), at a point near k = (0.79, 0.13, −0.38) (2 valleys, 0.14 eV lower) and further off at other points. Here k is in the reciprocal axes of the conventional cell. Valleys with a barrier of under 15 meV between them count as one.", "The undoped values hang on the gap, and the coefficient above all on the assumption that electrons and holes have the same relaxation time. At 600 K they hold only for a perfect crystal, since a real one's defects can outnumber so few carriers. At 300 K the gap is too wide for the sums to give them.", "The highest power factor is sought among the dopings of 10¹⁷ to 10²¹ per cm³ that give the coefficient the carriers' own sign, and leave the Fermi level within 0.5 eV of the gap. At 900 K it is still rising at one of those limits.", "The remaining notes are on the crystal's structure and ground state.", "The crystal's relaxation began in space group P-1 with 6 atoms in the primitive cell, and ended within 0.03 Å of the higher symmetry of space group C2/m.", "Another structure of this formula, one from the Materials Project in space group C2/m too but with its atoms arranged differently, lies 47 meV per atom below the crystal."]}, "run_times": {"this_property": ["r²SCAN single point, 2 runs (6 atoms): 9 s (60 k-points) and 21 s (240 k-points) on 4 vCPUs (AMD EPYC).", "r²SCAN single point with band energies (6 atoms, 60 k-points, bands at 199 k-points): 7 s on 16 vCPUs (AMD EPYC).", "r²SCAN single point with band energies (6 atoms, 60 k-points, bands at 29 k-points): 12 s on 4 vCPUs (AMD EPYC).", "r²SCAN+SOC single point with band energies, 3 runs (6 atoms, 60 k-points): from 32 s (bands at 122 k-points) to 59 s (bands at 297 k-points) on 16 vCPUs (Intel Xeon), summing to 2.1 min.", "BoltzTraP2, band interpolation and Boltzmann transport (6 atoms, 6 bands, 567 irreducible k-points): 8 s on 4 vCPUs (Intel Xeon).", "BoltzTraP2, band interpolation and search for valleys (6 atoms, 6 bands, 567 irreducible k-points): 6 s on 4 vCPUs (Intel Xeon).", "Together these used 39 vCPU-minutes."]}}